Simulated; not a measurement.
{"formula": "TiNb2O7", "space_group": "Cm", "property": "lattice thermal conductivity", "of": {"temperature_K": 300}, "method": {"name": "harmonic phonons by finite displacements in r²SCAN", "program": "Our DFT code for the forces and phonopy 4.13 for the interpolation, with our own scripts for the force constants and sums", "known_error": "In our tests of r²SCAN, 11 of 136 crystals with a measured structure had an imaginary mode, and in 7 crystals whose lowest mode was at 20i to 73i cm⁻¹, VASP's lay within 9 cm⁻¹ of it."}, "notes": ["Wavevectors q are in the reciprocal axes of the conventional cell.", "The remaining notes are on the crystal's structure and ground state.", "The gap in r²SCAN is typically 20 to 30% too narrow, by our tests."], "values": {"conductivity_W_per_m_K": null}, "structure": {"cell": {"a": 20.539, "b": 3.77, "c": 12.015, "beta": 120.13}, "sites": [["Ti", "2a", 0, 0, 0], ["Ti", "2a", 0.0789, 0, 0.6451], ["Ti", "2a", 0.2908, 0, 0.3643], ["Nb", "2a", 0.11, 0, 0.3649], ["Nb", "2a", 0.1818, 0, 0.0055], ["Nb", "2a", 0.7069, 0, 0.6413], ["Nb", "2a", 0.8213, 0, 0.0083], ["Nb", "2a", 0.892, 0, 0.6343], ["Nb", "2a", 0.9248, 0, 0.3746], ["O", "2a", 0.0259, 0, 0.4222], ["O", "2a", 0.048, 0, 0.1972], ["O", "2a", 0.0995, 0, 0.0188], ["O", "2a", 0.1261, 0, 0.815], ["O", "2a", 0.1736, 0, 0.6023], ["O", "2a", 0.2067, 0, 0.3805], ["O", "2a", 0.2504, 0, 0.1974], ["O", "2a", 0.2936, 0, 1.003], ["O", "2a", 0.3708, 0, 0.5817], ["O", "2a", 0.4037, 0, 0.3845], ["O", "2a", 0.4991, 0, -0.0004], ["O", "2a", 0.598, 0, 0.6291], ["O", "2a", 0.6261, 0, 0.4234], ["O", "2a", 0.7103, 0, 0.0074], ["O", "2a", 0.7526, 0, 0.8136], ["O", "2a", 0.7898, 0, 0.6196], ["O", "2a", 0.8264, 0, 0.4044], ["O", "2a", 0.8776, 0, 0.1976], ["O", "2a", 0.9014, 0, 0.9899], ["O", "2a", 0.9494, 0, 0.8037], ["O", "2a", 0.9754, 0, 0.5872]], "relaxed_in": "r²SCAN", "starting_structure": "a calculated one from the Materials Project"}, "ground_state": {"method": "r²SCAN", "program": "our DFT code", "energy_above_hull_meV_per_atom": 24, "magnetic_order": "none"}, "notes_on_the_results": {"notes": ["No conductivity was calculated, since the Boltzmann equation needs every phonon to be real.", "There are imaginary modes at 4 of the 6 wavevectors that were calculated. The lowest calculated mode is 395i cm⁻¹ at the zone-boundary point q = (1, 0, 0). It has 53% of its kinetic energy on Ti and 47% on O, and moves the atoms mostly along b. O moves furthest. So the crystal would distort at 0 K.", "The remaining notes are on the crystal's structure and ground state.", "Another structure of this formula, one from the Materials Project in space group P1, lies 19 meV per atom below the crystal."]}, "run_times": {"this_property": ["Our DFT code, r²SCAN single point, 481 runs: from 24 s (30 atoms, 96 k-points) to 3.0 min (60 atoms, 48 k-points) on 16 vCPUs (Intel Xeon), summing to 12 h.", "Our DFT code, r²SCAN DFPT permittivity and Born charges with their ground state (30 atoms, 48 k-points, further k-points of its own for the field's response): 53 s on 16 vCPUs (AMD EPYC).", "phonopy, phonon spectrum and thermal properties from given force constants (30 atoms): 41 s on 4 vCPUs (Intel Xeon).", "phonopy, phonon density of states from given force constants (30 atoms): 13 s on 4 vCPUs (Intel Xeon).", "Together these used 189 vCPU-hours."]}}